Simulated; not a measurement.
{"property": "how strain changes a hop's barrier", "host": "wurtzite AlN", "formula": "AlN", "defect": "C on a site of N paired with a vacancy of N", "symbol": "C_N–v_N", "method": "Plane-wave PAW DFT, in a supercell of 160 sites with one k-point away from Γ, Gaussian smearing of 0.01 eV and no symmetry, at 0 K and without vibrations, dispersion or spin–orbit coupling. The starts are the lowest form and the highest saddle of the lowest path for long-range travel that a search with elastic bands had found in r²SCAN, without strain and with an older build. That path keeps the vacancy within 4.4 Å of the guest. r²SCAN relaxed the atoms to 0.005 eV/Å without strain, and to 0.01 at each strain of the series. The saddle, to twice those forces, came from a minimum-mode search that tested its curvature and order once but not its ends, and was mostly followed by relaxations across that mode and our own Newton steps along it. HSE06 and PBEsol each moved the atoms again, without strain. Each method has its own lattice and elastic constants, and its cutoff's middle is 570 eV in r²SCAN, 510 eV in HSE06 and 510 eV in PBEsol. Each relaxed cell was searched for lower electronic states. A strained one starts from the unstrained structure and magnetic order, so another form may come lower under strain. Dipoles come from the stress less the perfect supercell's, averaged over the defect's own symmetry. Charged formation energies have Kumagai and Oba's correction, with r²SCAN's static permittivity and its slope in the strain. Their dipoles take the band edge's own slope, in place of the program's estimated offset. A barrier is a plain difference of energies.", "known_error": "This kind missed its check against measurements. The main methods missed five measured migration volumes, all small, by 93% of their mean size on average. Only one was in a host with a gap, germanium, where r²SCAN has the right sign but over twice the size. No saddle's anisotropy was checked. A migration volume can depend on the supercell's size, mostly in oxides and Ge. In r²SCAN a larger supercell changed 13 of 77 migration volumes by over 10% and 0.5 Å³, with a median of 19% among those. Ten of them were among the 32 in oxides, and two among the five in Ge.", "definitions": "Strain and stress are positive in tension. The conventional cell's a lies along x and its b in the plane of x and y, and tensors are listed as xx, yy, zz, yz, xz and xy. The elastic dipole is minus the formation energy's slope in the strain, with the atoms' chemical potentials fixed. The relaxation volume is that energy's slope in the pressure, where 1 Å³ is 6.24 meV/GPa. It's the crystal's change of volume at a fixed number of sites. An atom's listed neighbours are only its nearest, and may leave out bonds that are over about a tenth longer. So these volumes and the series leave out the new site that a vacancy's atom may take elsewhere, which its formation volume and enthalpy would include. A charged defect's values depend on where its electrons go, and have the Fermi level tied to the valence band's top unless they name the conduction band. Where a strain splits either edge, dipoles and slopes take its mean. The barrier is the saddle's energy over the lowest form's, which needn't lie beside it, and leaves out the defect's formation. The migration dipole is the saddle's less the mean over the lowest form's orientations, and a positive migration volume means that pressure raises the barrier. Under biaxial strain the crystal is a film on the named plane with a free face, and under uniaxial stress a bar along the named direction with free sides, both by linear elasticity. Slopes are for the printed orientation under each equivalent plane or direction. The series takes at each sign the one that lowers the energy most, as if the defect could turn, and does so for the form and the saddle separately, so it gives the easiest copy of this hop, which needn't be enough for long-range travel. The barrier's slopes hold only while a strain splits the lowest form's orientations by less than kT.", "notes": ["Another saddle on the path lay within 0.15 eV of this one, and could become the highest under strain.", "Another path's top lay within 0.15 eV of this saddle, and could come lower under strain.", "This charge needn't be the stable one at a given Fermi level.", "Without strain, one such path runs only within one plane, or any equivalent one, and the search found none as low that spreads further."], "host_crystal": {"space_group": "P6_3mc", "a_b_c_Å": {"r²SCAN": [3.107, 3.107, 4.979], "HSE06": [3.105, 3.105, 4.968], "PBEsol": [3.113, 3.113, 4.982]}, "volume_per_atom_Å3": {"r²SCAN": 10.41, "HSE06": 10.37, "PBEsol": 10.45}, "bulk_modulus_GPa": {"r²SCAN": 210, "HSE06": 212, "PBEsol": 200}, "elastic_constants_in_r²SCAN_GPa": {"C11": 407, "C12": 137, "C13": 105, "C33": 383, "C44": 123, "C66": 135}, "band_gap_eV": {"r²SCAN": 4.91, "HSE06": 5.62, "PBEsol": 4.11}, "gap_under_pressure_meV_per_GPa": {"r²SCAN": 42.1, "HSE06": 43.7, "PBEsol": 41.2}}, "lowest_form": {"charge": 2, "net_spin_μB": 0, "structure_in_r²SCAN": {"point_group_within_0.1_Å": "m", "in_words": "One C has 4 Al at 1.85 to 1.95 Å, and lies on a site of N, which in the perfect crystal has 4 neighbours at a mean 1.89 Å. A site of N, which in the perfect crystal has 4 neighbours at a mean 1.89 Å, is empty, with 3 Al at 2.26 to 2.27 Å and 1 Al at 2.61 Å from its middle. The host's other largest moves are Al by 0.71 Å, Al by 0.39 Å, Al by 0.38 Å and Al by 0.37 Å.", "nearest_atoms_Å": ["C -0.75 0.44 1.23", "Al -1.11 0.65 -0.57", "Al 0.79 -0.45 1.87", "Al -2.36 -0.46 1.85", "Al -0.78 2.28 1.85", "Al 0.75 -2.59 -0.50", "Al 2.60 0.65 -0.49", "Al 0.74 -0.43 -3.84"]}, "Bader_charges_and_volumes_in_r²SCAN": "C -3.02 e and 21.8 Å³; the perfect host's Al +2.50 e and 3.7 Å³; the perfect host's N -2.50 e and 17.1 Å³", "elastic_dipole_eV": {"r²SCAN": [11.7, 11.0, 21.8, -1.6, 2.8, -0.6], "HSE06": [11.7, 11.0, 21.7, -1.6, 2.7, -0.6], "PBEsol": [10.7, 10.1, 21.3, -1.6, 2.7, -0.5]}, "relaxation_volume_Å3": {"r²SCAN": 11.7, "HSE06": 11.6, "PBEsol": 11.6}, "relaxation_volume_with_the_Fermi_level_at_the_conduction_band_Å3": {"r²SCAN": 25.2, "HSE06": 25.6, "PBEsol": 24.8}}, "saddle": {"charge": 2, "net_spin_μB": 0, "structure_in_r²SCAN": {"point_group_within_0.1_Å": "1", "in_words": "One C has 4 Al at 1.84 to 1.93 Å, and lies on a site of N, which in the perfect crystal has 4 neighbours at a mean 1.89 Å. One N lies between the sites, with 2 Al at 1.75 to 1.83 Å. A site of N, which in the perfect crystal has 4 neighbours at a mean 1.89 Å, is empty, with 4 Al at 2.03 to 2.19 Å from its middle. A site of N, which in the perfect crystal has 4 neighbours at a mean 1.89 Å, is empty, with 3 Al at 2.03 to 2.17 Å and 1 Al at 2.59 Å from its middle. The host's other largest moves are Al by 0.69 Å, Al by 0.36 Å and Al by 0.31 Å.", "nearest_atoms_Å": ["C 1.75 -1.73 -1.02", "N -0.66 0.75 0.57", "Al -1.53 -0.07 -0.70", "Al 0.41 1.09 2.01", "Al 1.99 -0.07 -0.26", "Al 0.21 -2.66 -0.44", "Al 1.78 -1.76 -2.93", "Al 3.33 -2.66 -0.43", "Al -2.96 1.09 2.04", "Al 0.11 2.78 -0.19", "Al -1.31 -2.05 2.14", "Al 0.25 0.93 -3.61"]}, "Bader_charges_and_volumes_in_r²SCAN": "C -3.06 e and 21.1 Å³; N -2.39 e and 21.7 Å³", "elastic_dipole_eV": {"r²SCAN": [15.4, 12.3, 23.9, 6.5, 8.9, 1.3], "HSE06": [15.0, 12.0, 23.5, 6.5, 8.9, 1.3], "PBEsol": [13.7, 10.9, 23.0, 6.2, 8.4, 1.5]}, "relaxation_volume_Å3": {"r²SCAN": 13.5, "HSE06": 13.0, "PBEsol": 13.1}, "relaxation_volume_with_the_Fermi_level_at_the_conduction_band_Å3": {"r²SCAN": 27.0, "HSE06": 27.0, "PBEsol": 26.3}}, "hop": {"largest_moves_between_its_ends": "N by (1.6, 0.9, -2.5) Å and Al by (0.3, 0.2, -0.8) Å", "barrier_eV": {"r²SCAN": 3.39, "HSE06": 3.37, "PBEsol": 3.13}, "migration_dipole_eV": {"r²SCAN": [4.1, 0.9, 2.1, 6.5, 8.9, 1.3], "HSE06": [3.6, 0.6, 1.7, 6.5, 8.9, 1.3], "PBEsol": [3.3, 0.5, 1.8, 6.2, 8.4, 1.5]}, "migration_volume_Å3": {"r²SCAN": 1.8, "HSE06": 1.5, "PBEsol": 1.5}, "slopes_of_the_barrier": {"meV_per_%_of_biaxial_strain": {"(0 0 1)": {"r²SCAN": -39, "HSE06": -32, "PBEsol": -28}}, "meV_per_%_of_strain_under_uniaxial_stress": {"[1 0 0]": {"r²SCAN": -34, "HSE06": -31, "PBEsol": -28}, "[1 1 0]": {"r²SCAN": -19, "HSE06": -16, "PBEsol": -17}, "[0 1 0]": {"r²SCAN": 11, "HSE06": 13, "PBEsol": 16}}}, "classical_rates_with_an_assumed_prefactor_of_1e13_per_s": {"at_400_°C": {"log10_of_hops_per_s": {"r²SCAN": -12.4, "HSE06": -12.2, "PBEsol": -10.5}, "factor_at_1_GPa_of_pressure": {"r²SCAN": 0.82, "HSE06": 0.85, "PBEsol": 0.85}, "range_of_the_methods_in_decades": 1.9}, "at_1000_°C": {"log10_of_hops_per_s": {"r²SCAN": -0.4, "HSE06": -0.3, "PBEsol": 0.6}, "factor_at_1_GPa_of_pressure": {"r²SCAN": 0.9, "HSE06": 0.92, "PBEsol": 0.92}, "range_of_the_methods_in_decades": 1.0}}}, "agreement_of_the_methods": "Each of the defect's volumes and slopes has 3 methods. Of the 9 that aren't close to zero, they agree on every sign, and their range is a median 15% of the largest size.", "series_in_r²SCAN": {"hydrostatic_pressure": {"volume_change_%": [-1.5, 0.0, 1.5], "pressure_GPa": [3.24, 0.0, -3.05], "lowest_form": {"mean_distance_from_C_to_its_4_nearest_Al_Å": [1.898, 1.905, 1.913], "mean_distance_from_an_empty_site_of_N_to_its_neighbours_Å": [2.326, 2.352, 2.377]}, "saddle": {"mean_distance_from_C_to_its_4_nearest_Al_Å": [1.883, 1.891, 1.9], "mean_distance_from_an_empty_site_of_N_to_its_neighbours_less_any_that_has_left_its_site_Å": [2.149, 2.167, 2.186]}, "barrier_eV": [3.422, 3.391, 3.353]}, "biaxial_strain_on_(0 0 1)": {"strain_%": [-2.0, -1.0, 0.0, 1.0, 2.0], "stress_GPa": [-10.58, -5.08, 0.0, 4.68, 8.97], "volume_change_per_unit_strain": 1.45, "lowest_form": {"mean_distance_from_C_to_its_4_nearest_Al_Å": [1.889, 1.897, 1.905, 1.915, 1.925], "mean_distance_from_an_empty_site_of_N_to_its_neighbours_Å": [2.297, 2.326, 2.352, 2.377, 2.4]}, "saddle": {"mean_distance_from_C_to_its_4_nearest_Al_Å": [1.879, 1.885, 1.891, 1.899, 1.906], "mean_distance_from_an_empty_site_of_N_to_its_neighbours_less_any_that_has_left_its_site_Å": [2.127, 2.147, 2.167, 2.188, 2.208]}, "barrier_eV": [3.423, 3.418, 3.391, 3.341, 3.27]}, "uniaxial_stress_along_[1 0 0]_unless_another_is_named": {"strain_%": [-1.0, 0.0, 1.0], "stress_GPa": [-3.56, 0.0, 3.39], "volume_change_per_unit_strain": 0.52, "lowest_form": {"direction": ["[1 1 0]", null, "[1 0 0]"], "mean_distance_from_C_to_its_4_nearest_Al_Å": [1.902, 1.905, 1.909], "mean_distance_from_an_empty_site_of_N_to_its_neighbours_Å": [2.343, 2.352, 2.362]}, "saddle": {"direction": ["[0 1 0]", null, "[1 0 0]"], "mean_distance_from_C_to_its_4_nearest_Al_Å": [1.891, 1.891, 1.895], "mean_distance_from_an_empty_site_of_N_to_its_neighbours_less_any_that_has_left_its_site_Å": [2.16, 2.167, 2.175]}, "barrier_eV": [3.383, 3.391, 3.356]}}, "run_times": ["r²SCAN relaxation and search for lower states of the perfect supercell, in the DFT code (160 atoms): 79 s on 8 vCPUs (AMD EPYC).", "r²SCAN relaxation and search for lower states, in the DFT code (159 atoms): 149 s on 8 vCPUs (AMD EPYC).", "r²SCAN relaxations and searches for lower states under strain of the perfect supercell, in the DFT code, 5 runs (160 atoms): 119 to 241 s each on 8 vCPUs (AMD EPYC).", "r²SCAN relaxations and searches for lower states under strain, in the DFT code (159 atoms): 779 s on 8 vCPUs (AMD EPYC).", "r²SCAN saddle search and search for lower states, in the DFT code (159 atoms): 338 s on 8 vCPUs (AMD EPYC).", "r²SCAN saddle searches and searches for lower states under strain, in the DFT code (159 atoms): 768 s on 8 vCPUs (AMD EPYC).", "HSE06 relaxation and search for lower states of the perfect supercell, in the DFT code (160 atoms): 27 s on one H200.", "HSE06 relaxation and search for lower states, in the DFT code (159 atoms): 35 s on one H200.", "HSE06 saddle search and search for lower states, in the DFT code (159 atoms): 26 s on one H200.", "PBEsol relaxation and search for lower states of the perfect supercell, in the DFT code (160 atoms): 36 s on 8 vCPUs (AMD EPYC).", "PBEsol relaxation and search for lower states, in the DFT code (159 atoms): 77 s on 8 vCPUs (AMD EPYC).", "PBEsol saddle search and search for lower states, in the DFT code (159 atoms): 56 s on 8 vCPUs (AMD EPYC)."]}